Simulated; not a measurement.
{"formula": "EuO(OH)", "space_group": "P2_1/m", "property": "orbital make-up of the electronic states", "method": {"name": "r²SCAN, with Löwdin's projections of the states", "program": "our DFT code", "known_error": "In our tests on 61 crystals, our DFT code and VASP agreed within 0.05 eV on a centre and 1 point on a share nine times in ten, but another choice of orbitals often changes a share by 10 to 60% of itself, and typically moves a centre by 0.1 eV, or by 0.3 for an early metal's d and 0.7 for a metal's p."}, "notes": ["Our DFT code projects the states on free atoms' orbitals, made orthogonal by Löwdin's method, and our own script averages over energy, so counts and shares are approximate.", "A shell's centre is the mean energy of the middle 80% of its filled states, over all its element's atoms, and its marks are the means around their 10% and 90% points. Its count includes its share of the bonds, so a formally empty shell has one too.", "What a shell has below the lowest energy that is counted, as in the 2s bands of N, O and F, is left out, so its count can be short.", "Energies are from the valence-band top, and states are counted down to −12 eV. A shell may have gaps between its marks, so its centre is a mean and needn't be a level. Weight in a distant band can pull a mark far out, and the centre too.", "The shares of the highest filled and the lowest empty state are means over any states that are degenerate with them. Those within 0.3 eV can differ, since a flatter band nearby can outweigh that state.", "The rest of the states lies in shells that aren't named, such as most elements' outer s, or in no orbital, as between the atoms. Most metals' empty p shells aren't projected on, so their neighbours' counts and shares take in part of that weight.", "The d shell of Eu is wide enough to take in part of the neighbours' states, so its weight in the filled states can be too high.", "These states are calculated without spin–orbit coupling, which would split Eu 4f.", "The remaining notes are on the crystal's structure and ground state.", "r²SCAN puts Eu's filled 4f levels too high, which narrows the gap of a compound of divalent Eu or closes it, and its volume can be 5% too small. It also binds trivalent Eu too weakly, by about 0.6 eV for each Eu atom beyond its usual error, in our test against measurement.", "Beside the open 4f shell of trivalent Ce, Eu or Yb, the gap in r²SCAN usually opens at the 4f levels, and was 4 to 8 times too narrow in our tests on five oxides.", "r²SCAN can choose the wrong magnetic order, or give one to a crystal that really has none."], "caution": "The crystal's structure or ground state is in some doubt; see the notes after the results.", "values": {"filled_shells": {"Eu 5d": {"electrons_per_atom": 1.2, "centre_eV": -2.9, "lower_mark_eV": -5.2, "upper_mark_eV": -1.7}, "Eu 4f": {"electrons_per_atom": 6.2, "centre_eV": -1.11, "lower_mark_eV": -2.1, "upper_mark_eV": -0.5}, "O 2p": {"electrons_per_atom": 4.9, "centre_eV": -2.7, "lower_mark_eV": -5.6, "upper_mark_eV": -1.3}, "H 1s": {"electrons_per_atom": 0.3, "centre_eV": -6.32, "lower_mark_eV": -6.8, "upper_mark_eV": -5.2}}, "shares_within_0.3_eV_of_the_valence_band_top_percent": {"Eu 4f": 61, "O 2p": 35, "Eu 5d": 2, "the rest": 2}, "shares_within_0.3_eV_of_the_conduction_band_bottom_percent": {"Eu 4f": 84, "O 2p": 12, "Eu 5d": 2, "the rest": 2}, "shares_of_the_highest_filled_state_percent": {"Eu 4f": 50, "O 2p": 46, "Eu 5d": 2, "the rest": 2}, "shares_of_the_lowest_empty_state_percent": {"Eu 4f": 94, "O 2p": 3, "Eu 5d": 1, "the rest": 2}, "other_spins_edge_below_the_valence_band_top_eV": 0.9, "other_spins_edge_above_the_conduction_band_bottom_eV": 3.69, "top_and_bottom_have_opposite_spins": false}, "structure": {"cell": {"a": 4.361, "b": 3.742, "c": 6.097, "beta": 108.06}, "sites": [["Eu", "2e", 0.1732, 0.25, 0.3091], ["O", "2e", 0.7375, 0.25, 0.4531], ["O", "2e", 0.747, 0.25, 0.9372], ["H", "2e", 0.5206, 0.25, 0.9222]], "relaxed_in": "r²SCAN", "starting_structure": "a calculated one, made by putting other elements into a structure from the Materials Project or the Crystallography Open Database and relaxing it with the learned potential PET-OMat"}, "ground_state": {"method": "r²SCAN", "program": "our DFT code", "energy_above_hull_meV_per_atom": 0, "magnetic_order": "ferromagnetic", "kind_of_order_is_decided_in_this_method": false}, "notes_on_the_results": {"notes": ["The remaining notes are on the crystal's structure and ground state.", "Its Eu has a moment of about 6 μB, which marks it as trivalent, or nearly so. The real trivalent ion has no moment in its ground state, since its orbital moment, which is left out here, cancels its spin. r²SCAN also puts its one empty majority-spin 4f level at or just above the Fermi level, which closes any real gap or makes it far too narrow.", "The magnetic order is undecided, since the lowest states are too close to rank with confidence.", "The gap depends on the order: in r²SCAN and on the same k-points, another state, with opposed spins and no net moment, has a gap that is 0.09 eV wider."]}, "run_times": {"this_property": ["Our DFT code, r²SCAN single point with density of states (8 atoms, 280 k-points, 2,100-point k-mesh for the density of states, spin-polarised): 47 s on 16 vCPUs (AMD EPYC)."]}}